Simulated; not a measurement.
{"formula": "SrEuZrTiO6", "space_group": "F-43m", "property": "magnetic ground state among collinear orders", "method": {"name": "r²SCAN", "program": "dft", "known_error": "On compounds whose moments are Eu's in our tests, it told rightly whether a magnet has a net moment or is an antiferromagnet in 40 of 65, gave a net moment to 25 of the 51 antiferromagnets, and gave moments to all 6 that have no magnetic order. Its competing phases and elements may have used any of our builds. Put on one zero, their energies agreed within 0.13 meV per atom in nine of ten, but about one magnetic run in fifty ended in another state."}, "notes": ["The moments are spins alone, and a site's is that within a sphere whose radius is about 0.4 of its atom's shortest bond.", "The polarisation is averaged over about 0.1 eV.", "r²SCAN can make the volume of a compound of divalent Eu 5% too small.", "r²SCAN can choose the wrong magnetic order in a metal."], "caution": "Some of these results are doubtful; see the notes after them.", "structure": {"cell": {"a": 8.042}, "sites": [["Sr", "4a", 0, 0, 0], ["Eu", "4b", 0.5, 0.5, 0.5], ["Zr", "4c", 0.25, 0.25, 0.25], ["Ti", "4d", 0.75, 0.75, 0.75], ["O", "24g", 0.5072, 0.25, 0.25]], "relaxed_in": "r²SCAN", "starting_structure": "a calculated one from the Materials Project"}, "values": {"magnetic_order": "ferromagnetic", "kind_of_order_is_decided_in_this_method": false, "net_moment_μB_per_formula_unit": 7.0, "magnetisation_T": 0.63, "site_moments_μB": {"Eu": 6.78, "Ti": 0.06}, "spin_polarisation_at_fermi_level_percent": 89, "whole_band_gap_of_the_insulating_spin_eV": 3.11, "list_of_orders": [{"order": "parallel spins", "energy_meV_per_magnetic_atom": 0}, {"order": "spins opposed in half of the Eu–Eu pairs at 5.69 Å", "energy_meV_per_magnetic_atom": 2.8}, {"order": "spins opposed in 2/3 of the Eu–Eu pairs at 5.69 Å", "energy_meV_per_magnetic_atom": 5.1}]}, "ground_state": {"method": "r²SCAN", "program": "dft", "energy_above_hull_meV_per_atom": 51}, "notes_on_the_results": {"notes": ["By their coarse meshes of k-points, the list's energies can be several meV off.", "The magnetic order is undecided, since the lowest states are too close to rank with confidence. One of them has opposed spins and no net moment, and the values are for another. The pairs that O bridges at over 140° are Eu–O–Eu at 5.69 Å (178°).", "This is the lowest state found from 16 collinear starts. The list's distances and energies, per Eu, are from rougher runs with fewer k-points, on the structure relaxed from parallel spins. With the full k-points, and relaxed only where that promised a gain, the best other state lies 3.0 meV per Eu higher.", "It is a half-metal, with its gap in the minority spin. The polarisation's average reaches an edge of that gap, so the polarisation isn't a half-metal's 100% in the other spin, and the crystal may only be near one. r²SCAN puts europium's filled 4f states too high, which often closes a gap, and then makes its magnetic order and spin polarisation unreliable. In that functional the crystal's electrons nearly fill whole bands, so the real one may well be a semiconductor."]}}